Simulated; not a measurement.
{"formula": "C24H32Lu2O22", "space_group": "P-1", "property": "orbital make-up of the electronic states", "method": {"name": "r²SCAN+rVV10, with Löwdin's projections of the states", "program": "our DFT code", "known_error": "In our tests on 61 crystals, our DFT code and VASP agreed within 0.05 eV on a centre and 1 point on a share nine times in ten, but another choice of orbitals often changes a share by 10 to 60% of itself, and typically moves a centre by 0.1 eV, or by 0.3 for an early metal's d and 0.7 for a metal's p."}, "notes": ["Our DFT code projects the states on free atoms' orbitals, made orthogonal by Löwdin's method, and our own script averages over energy, so counts and shares are approximate.", "A shell's centre is the mean energy of the middle 80% of its filled states, over all its element's atoms, and its marks are the means around their 10% and 90% points. Its count includes its share of the bonds, so a formally empty shell has one too.", "What a shell has below the lowest energy that is counted, as in the 2s bands of N, O and F, is left out, so its count can be short.", "Energies are from the valence-band top, and states are counted down to −12 eV. A shell may have gaps between its marks, so its centre is a mean and needn't be a level. Weight in a distant band can pull a mark far out, and the centre too.", "The shares of the highest filled and the lowest empty state are means over any states that are degenerate with them. Those within 0.3 eV can differ, since a flatter band nearby can outweigh that state.", "The rest of the states lies in shells that aren't named, such as most elements' outer s, or in no orbital, as between the atoms. Most metals' empty p shells aren't projected on, so their neighbours' counts and shares take in part of that weight.", "The d shell of Lu is wide enough to take in part of the neighbours' states, so its weight in the filled states can be too high.", "r²SCAN puts Lu's filled 4f levels too high, so their centre is too shallow.", "These states are calculated without spin–orbit coupling, which would split Lu 4f.", "The remaining notes are on the crystal's structure and ground state.", "The gap in r²SCAN+rVV10 is typically 20 to 30% too narrow, by our tests."], "values": {"filled_shells": {"Lu 5d": {"electrons_per_atom": 1.2, "centre_eV": -3.95, "lower_mark_eV": -7.4, "upper_mark_eV": -1.2}, "Lu 4f": {"electrons_per_atom": 14.0, "centre_eV": -1.91, "lower_mark_eV": -2.2, "upper_mark_eV": -1.5}, "H 1s": {"electrons_per_atom": 0.5, "centre_eV": -6.13, "lower_mark_eV": -8.7, "upper_mark_eV": -2.7}, "C 2p": {"electrons_per_atom": 2.6, "centre_eV": -4.38, "lower_mark_eV": -9.2, "upper_mark_eV": -0.6}, "O 2p": {"electrons_per_atom": 4.8, "centre_eV": -3.48, "lower_mark_eV": -7.5, "upper_mark_eV": -0.8}}, "shares_within_0.3_eV_of_the_valence_band_top_percent": {"C 2p": 96, "O 2p": 4}, "shares_within_0.3_eV_of_the_conduction_band_bottom_percent": {"C 2p": 73, "O 2p": 21, "Lu 5d": 1, "H 1s": 1, "the rest": 3}, "shares_of_the_highest_filled_state_percent": {"C 2p": 96, "O 2p": 3}, "shares_of_the_lowest_empty_state_percent": {"C 2p": 73, "O 2p": 21, "H 1s": 2, "the rest": 4}}, "structure": {"cell": {"a": 7.407, "b": 9.782, "c": 10.398, "alpha": 88.56, "beta": 81.03, "gamma": 85.46}, "sites": [["Lu", "2i", 0.2194, 0.2599, 0.0446], ["H", "2i", 0.0573, 0.136, 0.7854], ["H", "2i", 0.0404, 0.0927, 0.2439], ["H", "2i", 0.1164, 0.6542, 0.0755], ["H", "2i", 0.1246, 0.8202, 0.7984], ["H", "2i", 0.1437, 0.5895, 0.938], ["H", "2i", 0.1348, 0.8218, 0.2457], ["H", "2i", 0.1491, 0.975, 0.0766], ["H", "2i", 0.1745, 0.2788, 0.3661], ["H", "2i", 0.1917, 0.2081, 0.5945], ["H", "2i", 0.2314, 0.8793, 0.6015], ["H", "2i", 0.2395, 0.9818, 0.3803], ["H", "2i", 0.2495, -0.0215, 0.9311], ["H", "2i", 0.2942, 0.6848, 0.4497], ["H", "2i", 0.3036, 0.6159, 0.6811], ["H", "2i", 0.4023, 0.6955, 0.093], ["H", "2i", 0.4019, 0.7719, 0.9543], ["C", "2i", 0.2047, 0.3513, 0.435], ["C", "2i", 0.2124, 0.3126, 0.5629], ["C", "2i", 0.2261, 0.525, 0.2549], ["C", "2i", 0.2339, 0.4857, 0.3939], ["C", "2i", 0.2492, 0.3626, 0.7895], ["C", "2i", 0.2467, 0.4077, 0.6523], ["C", "2i", 0.2697, 0.5811, 0.4829], ["C", "2i", 0.2755, 0.5427, 0.6116], ["C", "2i", 0.3484, 0.9327, 0.5571], ["C", "2i", 0.3531, 0.9892, 0.4333], ["C", "2i", 0.4941, 0.8797, 0.7564], ["C", "2i", 0.4955, 0.9431, 0.6244], ["O", "2i", 0.0025, 0.185, 0.2164], ["O", "2i", 0.073, 0.6634, 0.9911], ["O", "2i", 0.057, 0.9028, 0.2268], ["O", "2i", 0.191, 0.0362, 0.0033], ["O", "2i", 0.2113, 0.4323, 0.1758], ["O", "2i", 0.2296, 0.2369, 0.8205], ["O", "2i", 0.233, 0.6496, 0.2202], ["O", "2i", 0.2683, 0.4455, 0.8768], ["O", "2i", 0.3419, 0.8475, 0.8202], ["O", "2i", 0.3563, 0.1393, 0.2015], ["O", "2i", 0.4775, 0.7415, 0.0217]], "relaxed_in": "r²SCAN+rVV10", "starting_structure": "a measured one from the Crystallography Open Database"}, "ground_state": {"method": "r²SCAN+rVV10", "program": "our DFT code", "energy_above_hull_meV_per_atom": 105, "magnetic_order": "none"}, "notes_on_the_results": {"notes": ["The remaining notes are on the crystal's structure and ground state.", "Its volume ends 5% smaller than in the measured structure from which it began. The calculation leaves out thermal and zero-point expansion."]}, "run_times": {"this_property": ["Our DFT code, r²SCAN+rVV10 single point with density of states (80 atoms, 36 k-points, 288-point k-mesh for the density of states): 4.7 min on 16 vCPUs (AMD EPYC)."]}}